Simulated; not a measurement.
{"formula": "Sr2PdAg3Ga4", "space_group": "P-4m2", "property": "optical response and colour of a metal", "method": {"name": "r²SCAN", "program": "dft", "known_error": "In our tests on 21 metals, its reflectance near 633 nm missed the measured one by 4 percentage points in the median, but by 19 to 28 in copper, TiN and AuAl₂, and in an earlier test by 38 in VN."}, "notes": ["The spectrum is that of independent particles, without local fields or spin–orbit coupling. The free electrons' damping isn't calculated, but taken as 0.1 eV. The transitions between bands are smeared by 0.1 eV, and their lifetimes, which would smooth peaks and dips, are left out.", "A reflectance is a flat surface's at normal incidence, and the colour is that of its mirror reflection in daylight. They and ε are means over polarisations. The film is free-standing and has that mean ε, and the sunlight is AM1.5G. The sphere is far smaller than the wavelength, and a value for a range is a mean over photon energy.", "r²SCAN puts the filled d bands of Ag too high, so any transitions from them begin too low, in a true metal by some tenths of an eV.", "The lowest plasmon is taken as the first energy at which ε₁ rises through zero with an ε₂ under 2, or under 5 if that zero is sharp. The strongest peak of energy loss can lie far higher. Over 8 eV ε₁ often grazes zero, so the plasmon can be many eV wide, and another zero could have counted. Its energy hasn't been tested against measurement."], "values": {"unscreened_plasma_energy_of_free_electrons_eV": 5.39, "least_unscreened_plasma_energy_over_polarisations_eV": 3.68, "polarisation_of_plasmon_and_onset": "across c", "lowest_plasmon_eV": 11.67, "interband_onset_eV": null, "reflectance_percent": {"450 nm": 66, "550 nm": 75, "633 nm": 77, "650 nm": 77}, "permittivity_at_633_nm": {"ε1": -16, "ε2": 11}, "interband_ε2": {"0.5 eV": 68, "0.75 eV": 51, "1 eV": 39, "1.25 eV": 31, "1.5 eV": 21, "2 eV": 10, "3 eV": 3.8, "5 eV": 4.8}, "plasmonic_quality_−ε1/ε2_at_633_nm": 1.4, "colour_CIELAB": {"L*": 89, "a*": -2, "b*": 7, "C*": 7}, "sunlight_absorbed_by_an_opaque_piece_percent": 26, "daylight_through_a_10_nm_film_percent": 38, "width_of_hyperbolic_range_eV": 0.0, "absorption_of_a_small_sphere_in_water_um2_per_um3": {"400 to 700 nm": 32, "700 to 1350 nm": 3.4}, "mean_interband_ε2_from_800_to_2500_nm": 41}, "structure": {"cell": {"a": 4.437, "c": 10.857}, "sites": [["Sr", "2g", 0, 0.5, 0.2478], ["Pd", "1a", 0, 0, 0], ["Ag", "1b", 0.5, 0.5, 0], ["Ag", "2g", 0, 0.5, 0.6376], ["Ga", "1c", 0.5, 0.5, 0.5], ["Ga", "1d", 0, 0, 0.5], ["Ga", "2g", 0, 0.5, 0.8814]], "relaxed_in": "r²SCAN", "starting_structure": "a calculated one from the Alexandria database"}, "ground_state": {"method": "r²SCAN", "program": "dft", "energy_above_hull_meV_per_atom": 64, "magnetic_order": "none"}, "notes_on_the_results": {"notes": ["The free electrons' plasma energy is 5.39 eV (6.1 across c and 3.7 along c). The plasmon is given for light polarised across c, where the crystal conducts best. With the transitions between bands, the lowest plasmon lies at 11.67 eV, where that polarisation's ε₁ rises through zero and ε₂, with the free electrons' part, is 1.0.", "Up to 8 eV, the mean ε₂ of the transitions between bands has a local peak of 5.9 at 4.5 eV. For light polarised across c, the ε₂ of the transitions between bands is already over 1 at 0.3 eV, the lowest energy that is looked at, so no onset is given. A clear window, in which it stays under 1 just above the plasmon, is looked for only where the plasmon lies under 5 eV.", "At 633 nm, depending on the polarisation, it reflects 78% across c and 74% along c, a contrast of 4 points.", "Between 0.5 and 5 eV, a small sphere of it in water absorbs with its most prominent peak at 3.32 eV, where its cross-section for each volume is 79 μm² per μm³ and ε is −3.2 + 3.6i for the polarisation that absorbs most. The sphere's plasmon needs ε₁ near −3.5 and a small ε₂.", "From 3.16 eV to 4.45 eV, ε₁ is negative for one polarisation and positive for another. But to count as hyperbolic it has to be larger in size than ε₂ in both, and no such range is 0.05 eV wide. Within that stretch it comes nearest at 3.76 eV, where ε is −1.2 + 3.7i across c and 1.7 + 5.1i along c."]}, "run_times": {"this_property": ["r²SCAN single point with independent-particle optics (10 atoms, 294 k-points, 147-point k-mesh for the optics, 154 bands, k·p interpolation between the k-points): 2.1 min on 4 vCPUs (AMD EPYC)."]}}